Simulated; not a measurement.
{"material": "amorphous Mg₀.₇Ta₀.₃O₁.₄₅ on Ge", "family": "amorphous insulators on silicon, germanium and other cubic channels", "design": {"channel": "Ge", "host": "Mg", "guest": "Ta", "share": 0.3, "nitrogen": 0}, "what": "one periodic stack of amorphous Mg₀.₇Ta₀.₃O₁.₄₅ and Ge(001), with two interfaces", "formula": "Mg42Ta18Ge88O103", "method": "A stack is periodic, with two abrupt interfaces on Ge(001), and has no native oxide, interlayer, hydrogen or fixed charge. The insulator has just enough extra anions to take the electrons of the faces' cut bonds. The insulator was melted and quenched between the faces by the learned potential PET-MAD, with every mass set to 25 u, under restraints that keep the channel whole, its back bonds free of anions, the anions apart and the film unpolarised. Then r²SCAN relaxed it for up to about eight steps at one k-point, with the channel's inner planes held, and lined up the two sides by the potentials at their atoms. The insulator's edges are medians over 6 cells of the glass alone, which PET-MAD quenched and r²SCAN relaxed. They are from PBE0 with 1/ε∞ of exact exchange, in one snapshot of PET-MAD's zero-point and 300 K vibrations. The channel's edges are HSE06's at r²SCAN's lattice, with the valence edge raised as spin–orbit coupling raises r²SCAN's. The code is our DFT code, but for the channel's lattice and spin–orbit shift and the glass's ε∞, which are VASP's.", "check_against_measurements": {"summary": "This method failed its check, against internal photoemission from one group on 12 channels and photoemission from seven groups on silicon. Between channels, a change in the insulator's conduction edge over the channel's valence edge was 0.68 eV off (root mean square), where 0.5 was allowed and predicting no change gives 0.70. A change of insulator was 0.69 eV off for electrons, against 0.64, and 0.87 for holes, against 0.92. Without silica, both were about twice as far off as predicting no change. Against internal photoemission, the conduction edges of insulators other than silica lay 0.5 eV too low on silicon, on average, and 0.5 eV too high on germanium. Barriers for holes were 0.7 eV too high on average, and Al₂O₃'s and HfO₂'s on silicon 0.9 to 2.3 eV too high. Nine of the alloy channels weren't compared, SiGe among them. The channel's gap, which the barrier for electrons subtracts, is unchecked, as are the density, the permittivity and the bonds.", "properties": {}}, "caveats": ["The potential feels no long-range field, and it sets where the ions near the interface end up, and so the interface's dipole. Melting eight pairs again in r²SCAN moved their mean barriers by up to 0.7 eV, and the standard errors leave that out.", "A stack has a gap if r²SCAN gives it over 0.3 eV at its one k-point. The others are averaged in, and the mean is unsound if they are the majority.", "By our own rule, a cell is partly crystallised if its cations' strongest Bragg peak is over half a perfect crystal's. Glassy ones have 0.15 to 0.4 of it, and some lie between.", "The hybrid's gaps of these glasses can miss those of real films by about 2 eV either way. Silica's is 9.9 eV against a measured 8.9 (Afanas'ev and Stesmans, 2000)."], "this_stack": {"electron_barrier_ev": 2.361, "hole_barrier_ev": 3.264, "r2scan_gap_at_one_k_point_ev": 0.173}, "mean_of_all_stacks": {"electron_barrier_ev": 2.639, "hole_barrier_ev": 2.986, "percent_with_a_gap": 90.0}, "partly_crystallised": false, "strongest_bragg_peak_of_the_cations": 0.23, "mean_atom_of_the_channel_faces": {"bonds_to_insulator_anions": 2.062, "bonds_to_insulator_cations": 0.25, "bonds_along_the_face": 0.0, "share_with_under_four_bonds": 0.062}, "largest_force_left_ev_angstrom": 0.177, "quench_ps": 14.7, "structure_from_learned_potential": {"lattice_angstrom": [[11.361, 0.0, 0.0], [0.0, 11.361, 0.0], [0.0, 0.0, 32.701]], "sites_fractional": [["Ge", 0.0256, 0.0207, 0.4283], ["Ge", 0.2423, 0.2259, 0.4366], ["Ge", 0.0436, 0.5149, 0.4327], ["Ge", 0.2433, 0.74, 0.4318], ["Ge", 0.5273, 0.0201, 0.4345], ["Ge", 0.7494, 0.2486, 0.4406], ["Ge", 0.5149, 0.5166, 0.4273], ["Ge", 0.7465, 0.7305, 0.434], ["Ge", 0.1392, 0.3682, 0.3899], ["Ge", 0.3811, 0.1214, 0.3911], ["Ge", 0.133, 0.8762, 0.3884], ["Ge", 0.3741, 0.6281, 0.3873], ["Ge", 0.6332, 0.3674, 0.3909], ["Ge", 0.8779, 0.1373, 0.3908], ["Ge", 0.6372, 0.8777, 0.392], ["Ge", 0.8864, 0.6182, 0.392], ["Ge", 0.0029, 0.2549, 0.3471], ["Ge", 0.2552, 0.0016, 0.3468], ["Ge", 0.0016, 0.7519, 0.3481], ["Ge", 0.2534, 0.4998, 0.3463], ["Ge", 0.5003, 0.2514, 0.3479], ["Ge", 0.7571, 0.0046, 0.3482], ["Ge", 0.5045, 0.7559, 0.3482], ["Ge", 0.7527, 0.4997, 0.3484], ["Ge", 0.125, 0.125, 0.304], ["Ge", 0.375, 0.375, 0.304], ["Ge", 0.125, 0.625, 0.304], ["Ge", 0.375, 0.875, 0.304], ["Ge", 0.625, 0.125, 0.304], ["Ge", 0.875, 0.375, 0.304], ["Ge", 0.625, 0.625, 0.304], ["Ge", 0.875, 0.875, 0.304], ["Ge", 0.0, 0.0, 0.2606], ["Ge", 0.25, 0.25, 0.2606], ["Ge", 0.0, 0.5, 0.2606], ["Ge", 0.25, 0.75, 0.2606], ["Ge", 0.5, 0.0, 0.2606], ["Ge", 0.75, 0.25, 0.2606], ["Ge", 0.5, 0.5, 0.2606], ["Ge", 0.75, 0.75, 0.2606], ["Ge", 0.125, 0.375, 0.2171], ["Ge", 0.375, 0.125, 0.2171], ["Ge", 0.125, 0.875, 0.2171], ["Ge", 0.375, 0.625, 0.2171], ["Ge", 0.625, 0.375, 0.2171], ["Ge", 0.875, 0.125, 0.2171], ["Ge", 0.625, 0.875, 0.2171], ["Ge", 0.875, 0.625, 0.2171], ["Ge", 0.0, 0.25, 0.1737], ["Ge", 0.25, 0.0, 0.1737], ["Ge", 0.0, 0.75, 0.1737], ["Ge", 0.25, 0.5, 0.1737], ["Ge", 0.5, 0.25, 0.1737], ["Ge", 0.75, 0.0, 0.1737], ["Ge", 0.5, 0.75, 0.1737], ["Ge", 0.75, 0.5, 0.1737], ["Ge", 0.125, 0.125, 0.1303], ["Ge", 0.375, 0.375, 0.1303], ["Ge", 0.125, 0.625, 0.1303], ["Ge", 0.375, 0.875, 0.1303], ["Ge", 0.625, 0.125, 0.1303], ["Ge", 0.875, 0.375, 0.1303], ["Ge", 0.625, 0.625, 0.1303], ["Ge", 0.875, 0.875, 0.1303], ["Ge", 0.9975, 0.0046, 0.0847], ["Ge", 0.2479, 0.2538, 0.0846], ["Ge", 0.9958, 0.5049, 0.086], ["Ge", 0.2405, 0.7571, 0.0866], ["Ge", 0.5105, 0.996, 0.0854], ["Ge", 0.7455, 0.2536, 0.0832], ["Ge", 0.5018, 0.5013, 0.0863], ["Ge", 0.7545, 0.7473, 0.0819], ["Ge", 0.1127, 0.3779, 0.0404], ["Ge", 0.3926, 0.1354, 0.0465], ["Ge", 0.1195, 0.8828, 0.0397], ["Ge", 0.3647, 0.6237, 0.047], ["Ge", 0.6315, 0.3938, 0.039], ["Ge", 0.8711, 0.1235, 0.0383], ["Ge", 0.6332, 0.8763, 0.0345], ["Ge", 0.9043, 0.6446, 0.0374], ["Ge", 0.9766, 0.2661, 0.9938], ["Ge", 0.2844, 0.9957, 0.0061], ["Ge", 0.0285, 0.7896, 0.9755], ["Ge", 0.2137, 0.5347, 0.0014], ["Ge", 0.5125, 0.253, 0.998], ["Ge", 0.7785, 0.9888, 0.9835], ["Ge", 0.4661, 0.7605, 0.0011], ["Ge", 0.792, 0.4983, 0.9959], ["O", 0.6394, 0.0323, 0.6662], ["O", 0.4049, 0.4815, 0.8864], ["O", 0.9951, 0.4198, 0.8001], ["O", 0.7769, 0.2254, 0.6965], ["O", 0.3149, 0.022, 0.5426], ["O", 0.4963, 0.34, 0.8332], ["Ta", 0.5171, 0.524, 0.8438], ["O", 0.3202, 0.7458, 0.5658], ["O", 0.0692, 0.8029, 0.8507], ["O", 0.4781, 0.5099, 0.4791], ["O", 0.2563, 0.4558, 0.8138], ["Mg", 0.6934, 0.7673, 0.8485], ["Mg", 0.6477, 0.397, 0.7847], ["O", 0.4462, 0.6989, 0.8413], ["O", 0.488, 0.9952, 0.485], ["Mg", 0.0605, 0.9394, 0.8852], ["Mg", 0.5597, 0.6913, 0.7704], ["Mg", 0.9643, 0.9575, 0.6298], ["Mg", 0.3528, 0.2298, 0.692], ["Mg", 0.4553, 0.2242, 0.7797], ["Ta", 0.3815, 0.1072, 0.5866], ["O", 0.8589, 0.8239, 0.6485], ["Mg", 0.3423, 0.4697, 0.7595], ["Ta", 0.9789, 0.6687, 0.8704], ["O", 0.1359, 0.1167, 0.4544], ["Ta", 0.6869, 0.8718, 0.5443], ["O", 0.3425, 0.6356, 0.6368], ["Mg", 0.6985, 0.2316, 0.9284], ["O", 0.4425, 0.4798, 0.5724], ["Mg", 0.1833, 0.6437, 0.9264], ["Mg", 0.2079, 0.5557, 0.6846], ["O", 0.6097, 0.3827, 0.9094], ["Ta", 0.9366, 0.3525, 0.8546], ["O", 0.9379, 0.9501, 0.7842], ["O", 0.1392, 0.5821, 0.8666], ["O", 0.8927, 0.7386, 0.7354], ["O", 0.6127, 0.2515, 0.7584], ["Mg", 0.6904, 0.874, 0.6471], ["O", 0.7725, 0.0518, 0.9314], ["O", 0.4356, 0.3174, 0.9546], ["Mg", 0.3895, 0.8669, 0.519], ["O", 0.081, 0.3211, 0.8748], ["O", 0.4986, 0.5275, 0.785], ["O", 0.2001, 0.6914, 0.7884], ["O", 0.8348, 0.7479, 0.878], ["O", 0.5537, 0.7797, 0.5278], ["O", 0.3741, 0.2468, 0.6297], ["Ta", 0.4578, 0.9207, 0.8187], ["Ta", 0.6542, 0.1303, 0.7179], ["O", 0.6445, 0.3165, 0.6038], ["O", 0.8747, 0.2383, 0.8113], ["O", 0.9985, 0.5967, 0.5462], ["O", 0.058, 0.3415, 0.5645], ["Mg", 0.4273, 0.4913, 0.9471], ["Ta", 0.6875, 0.3633, 0.551], ["O", 0.4442, 0.9126, 0.8852], ["O", 0.6246, 0.8273, 0.92], ["O", 0.9654, 0.065, 0.8578], ["O", 0.7761, 0.4595, 0.7499], ["Mg", 0.9337, 0.1662, 0.6775], ["O", 0.0032, 0.6793, 0.9283], ["O", 0.6101, 0.6394, 0.7167], ["O", 0.142, 0.8737, 0.74], ["O", 0.8166, 0.2732, 0.5437], ["O", 0.945, 0.9438, 0.4633], ["O", 0.4752, 0.6639, 0.955], ["O", 0.7628, 0.7301, 0.487], ["O", 0.3736, 0.8757, 0.9794], ["O", 0.3042, 0.7476, 0.9038], ["Mg", 0.6898, 0.1124, 0.6136], ["O", 0.8334, 0.5711, 0.6675], ["Ta", 0.1904, 0.3229, 0.6166], ["Mg", 0.2787, 0.9265, 0.924], ["O", 0.7303, 0.0093, 0.5157], ["Ta", 0.4852, 0.6447, 0.6791], ["Mg", 0.1708, 0.2192, 0.7482], ["O", 0.5697, 0.3043, 0.5165], ["O", 0.4635, 0.8352, 0.7684], ["O", 0.7144, 0.7306, 0.7917], ["O", 0.7527, 0.5759, 0.9509], ["O", 0.0622, 0.2436, 0.6364], ["O", 0.1956, 0.0357, 0.8865], ["Mg", 0.8432, 0.6471, 0.5342], ["Ta", 0.1593, 0.9642, 0.6923], ["O", 0.8235, 0.7986, 0.5593], ["O", 0.5482, 0.5003, 0.6593], ["O", 0.605, 0.6338, 0.8822], ["O", 0.0293, 0.4413, 0.4805], ["Mg", 0.2333, 0.4201, 0.8744], ["O", 0.1551, 0.5013, 0.741], ["O", 0.2534, 0.4962, 0.9494], ["O", 0.1818, 0.4942, 0.597], ["Mg", 0.9151, 0.1333, 0.9101], ["O", 0.1044, 0.8784, 0.9394], ["Ta", 0.9783, 0.1021, 0.8004], ["Mg", 0.2476, 0.7408, 0.8453], ["Mg", 0.4664, 0.966, 0.6782], ["O", 0.7103, 0.0054, 0.7468], ["O", 0.5614, 0.1525, 0.8926], ["O", 0.2717, 0.0719, 0.9606], ["Mg", 0.5996, 0.6268, 0.5021], ["O", 0.6785, 0.4845, 0.8347], ["Mg", 0.7928, 0.8685, 0.7657], ["Mg", 0.3986, 0.3923, 0.5126], ["O", 0.8647, 0.3674, 0.9739], ["O", 0.3871, 0.9857, 0.6237], ["O", 0.245, 0.3919, 0.6656], ["O", 0.4251, 0.0797, 0.8094], ["O", 0.1399, 0.9083, 0.636], ["Mg", 0.7735, 0.7429, 0.9361], ["O", 0.1346, 0.6338, 0.4476], ["O", 0.6227, 0.6299, 0.4375], ["O", 0.8649, 0.1013, 0.6186], ["Mg", 0.2626, 0.0709, 0.8361], ["Ta", 0.4749, 0.289, 0.8909], ["Mg", 0.8286, 0.6103, 0.7757], ["Mg", 0.7294, 0.5008, 0.897], ["Mg", 0.0515, 0.8069, 0.786], ["Mg", 0.5892, 0.1238, 0.5103], ["O", 0.8684, 0.8558, 0.9681], ["Mg", 0.2957, 0.8322, 0.6271], ["O", 0.1565, 0.6756, 0.9854], ["O", 0.0, 0.01, 0.6862], ["O", 0.025, 0.0903, 0.5421], ["O", 0.1419, 0.1251, 0.7988], ["O", 0.0306, 0.1942, 0.9493], ["O", 0.6276, 0.141, 0.4474], ["O", 0.8335, 0.2761, 0.8916], ["O", 0.2536, 0.2269, 0.5699], ["Mg", 0.6153, 0.9887, 0.897], ["Ta", 0.3182, 0.5875, 0.5802], ["O", 0.3102, 0.258, 0.8851], ["Ta", 0.0924, 0.4749, 0.534], ["O", 0.6531, 0.938, 0.5936], ["O", 0.2221, 0.116, 0.7009], ["Ta", 0.124, 0.5384, 0.7949], ["O", 0.5374, 0.7909, 0.6581], ["O", 0.9752, 0.6449, 0.8069], ["Ta", 0.4788, 0.7498, 0.9017], ["Mg", 0.891, 0.3304, 0.7576], ["O", 0.6268, 0.1699, 0.9778], ["Mg", 0.4933, 0.3788, 0.6215], ["O", 0.3596, 0.6205, 0.7182], ["O", 0.3155, 0.8058, 0.4705], ["O", 0.3181, 0.8699, 0.6894], ["O", 0.4811, 0.1223, 0.7097], ["Ta", 0.9228, 0.6992, 0.6802], ["Mg", 0.9049, 0.0113, 0.5146], ["Mg", 0.7044, 0.4998, 0.6962], ["O", 0.5342, 0.1258, 0.569], ["O", 0.8954, 0.5086, 0.8718], ["O", 0.3308, 0.3006, 0.7473], ["O", 0.0778, 0.6622, 0.6712], ["Mg", 0.1805, 0.1306, 0.5231], ["O", 0.2926, 0.8959, 0.8226], ["O", 0.6203, 0.9192, 0.8378], ["Mg", 0.9533, 0.2022, 0.5796], ["O", 0.7134, 0.5256, 0.5364], ["Mg", 0.191, 0.1741, 0.922], ["Mg", 0.2974, 0.7883, 0.746], ["O", 0.2553, 0.5166, 0.5253], ["O", 0.995, 0.2, 0.7438], ["O", 0.2907, 0.273, 0.4843]]}, "structure_after_r2scan": {"lattice_angstrom": [[11.361, 0.0, 0.0], [0.0, 11.361, 0.0], [0.0, 0.0, 32.701]], "sites_fractional": [["Ge", 0.0126, 0.0138, 0.4332], ["Ge", 0.2262, 0.2194, 0.4431], ["Ge", 0.0334, 0.5144, 0.4308], ["Ge", 0.2307, 0.7357, 0.4353], ["Ge", 0.5261, 0.0275, 0.4366], ["Ge", 0.7461, 0.2518, 0.4474], ["Ge", 0.5069, 0.5094, 0.4284], ["Ge", 0.7307, 0.7279, 0.436], ["Ge", 0.1343, 0.3644, 0.3916], ["Ge", 0.3735, 0.1251, 0.3948], ["Ge", 0.1263, 0.8763, 0.3895], ["Ge", 0.368, 0.6281, 0.3885], ["Ge", 0.6326, 0.3625, 0.3912], ["Ge", 0.869, 0.1383, 0.3929], ["Ge", 0.6301, 0.88, 0.3938], ["Ge", 0.8762, 0.6212, 0.3933], ["Ge", 0.9994, 0.2496, 0.3483], ["Ge", 0.2532, 0.0009, 0.3485], ["Ge", 0.9981, 0.7501, 0.3487], ["Ge", 0.2504, 0.4963, 0.3473], ["Ge", 0.4965, 0.2501, 0.349], ["Ge", 0.7556, 0.0029, 0.3492], ["Ge", 0.5015, 0.7542, 0.3491], ["Ge", 0.7486, 0.498, 0.3489], ["Ge", 0.125, 0.125, 0.304], ["Ge", 0.375, 0.375, 0.304], ["Ge", 0.125, 0.625, 0.304], ["Ge", 0.375, 0.875, 0.304], ["Ge", 0.625, 0.125, 0.304], ["Ge", 0.875, 0.375, 0.304], ["Ge", 0.625, 0.625, 0.304], ["Ge", 0.875, 0.875, 0.304], ["Ge", 0.0, 0.0, 0.2606], ["Ge", 0.25, 0.25, 0.2606], ["Ge", 0.0, 0.5, 0.2606], ["Ge", 0.25, 0.75, 0.2606], ["Ge", 0.5, 0.0, 0.2606], ["Ge", 0.75, 0.25, 0.2606], ["Ge", 0.5, 0.5, 0.2606], ["Ge", 0.75, 0.75, 0.2606], ["Ge", 0.125, 0.375, 0.2171], ["Ge", 0.375, 0.125, 0.2171], ["Ge", 0.125, 0.875, 0.2171], ["Ge", 0.375, 0.625, 0.2171], ["Ge", 0.625, 0.375, 0.2171], ["Ge", 0.875, 0.125, 0.2171], ["Ge", 0.625, 0.875, 0.2171], ["Ge", 0.875, 0.625, 0.2171], ["Ge", 0.0, 0.25, 0.1737], ["Ge", 0.25, 0.0, 0.1737], ["Ge", 0.0, 0.75, 0.1737], ["Ge", 0.25, 0.5, 0.1737], ["Ge", 0.5, 0.25, 0.1737], ["Ge", 0.75, 0.0, 0.1737], ["Ge", 0.5, 0.75, 0.1737], ["Ge", 0.75, 0.5, 0.1737], ["Ge", 0.125, 0.125, 0.1303], ["Ge", 0.375, 0.375, 0.1303], ["Ge", 0.125, 0.625, 0.1303], ["Ge", 0.375, 0.875, 0.1303], ["Ge", 0.625, 0.125, 0.1303], ["Ge", 0.875, 0.375, 0.1303], ["Ge", 0.625, 0.625, 0.1303], ["Ge", 0.875, 0.875, 0.1303], ["Ge", 0.0004, 0.0018, 0.0865], ["Ge", 0.2482, 0.2505, 0.0871], ["Ge", 0.9952, 0.5043, 0.0872], ["Ge", 0.2403, 0.7566, 0.0882], ["Ge", 0.5092, 0.9943, 0.0865], ["Ge", 0.7457, 0.2497, 0.0842], ["Ge", 0.503, 0.4982, 0.0881], ["Ge", 0.751, 0.7497, 0.0829], ["Ge", 0.1136, 0.3721, 0.0447], ["Ge", 0.3829, 0.1257, 0.0483], ["Ge", 0.1125, 0.8717, 0.0411], ["Ge", 0.365, 0.6196, 0.0509], ["Ge", 0.6238, 0.3838, 0.0405], ["Ge", 0.8726, 0.1185, 0.0408], ["Ge", 0.6276, 0.8743, 0.0345], ["Ge", 0.8932, 0.6392, 0.0392], ["Ge", 0.976, 0.2665, 0.9988], ["Ge", 0.2783, 0.9784, 0.0097], ["Ge", 0.0071, 0.7636, 0.9815], ["Ge", 0.2157, 0.5269, 0.0085], ["Ge", 0.5036, 0.2406, 0.0017], ["Ge", 0.7827, 0.9809, 0.9886], ["Ge", 0.4629, 0.7464, 0.003], ["Ge", 0.7803, 0.4917, 0.0009], ["O", 0.6039, 0.9832, 0.6685], ["O", 0.3631, 0.4662, 0.8838], ["O", 0.9259, 0.4203, 0.798], ["O", 0.7477, 0.1759, 0.7032], ["O", 0.3038, 0.0176, 0.5452], ["O", 0.4774, 0.31, 0.8387], ["Ta", 0.5019, 0.496, 0.8506], ["O", 0.2878, 0.7153, 0.5769], ["O", 0.0471, 0.785, 0.8593], ["O", 0.4618, 0.4967, 0.4796], ["O", 0.1938, 0.4172, 0.8109], ["Mg", 0.6761, 0.7454, 0.8505], ["Mg", 0.6072, 0.3412, 0.7923], ["O", 0.4165, 0.6841, 0.8456], ["O", 0.4813, 0.9963, 0.4862], ["Mg", 0.0167, 0.9235, 0.8934], ["Mg", 0.531, 0.6581, 0.7738], ["Mg", 0.9231, 0.9084, 0.6286], ["Mg", 0.3182, 0.195, 0.6896], ["Mg", 0.4145, 0.1539, 0.7696], ["Ta", 0.3722, 0.0851, 0.5937], ["O", 0.8175, 0.7776, 0.6517], ["Mg", 0.3145, 0.4308, 0.7655], ["Ta", 0.9535, 0.6497, 0.8761], ["O", 0.1208, 0.1079, 0.4602], ["Ta", 0.6781, 0.8501, 0.5414], ["O", 0.3015, 0.5733, 0.6432], ["Mg", 0.6827, 0.1856, 0.9313], ["O", 0.4118, 0.4582, 0.5754], ["Mg", 0.1606, 0.6121, 0.9321], ["Mg", 0.1705, 0.513, 0.6834], ["O", 0.5544, 0.3981, 0.9082], ["Ta", 0.8751, 0.3419, 0.8495], ["O", 0.9042, 0.921, 0.7903], ["O", 0.1127, 0.5586, 0.8743], ["O", 0.8573, 0.6834, 0.7365], ["O", 0.58, 0.1944, 0.7626], ["Mg", 0.6469, 0.8182, 0.6501], ["O", 0.7951, 0.0537, 0.9401], ["O", 0.423, 0.2956, 0.9577], ["Mg", 0.3845, 0.8778, 0.5161], ["O", 0.0188, 0.2963, 0.8678], ["O", 0.4662, 0.4978, 0.7932], ["O", 0.1672, 0.6595, 0.7919], ["O", 0.8135, 0.7399, 0.8847], ["O", 0.5343, 0.7735, 0.5249], ["O", 0.4034, 0.2063, 0.6358], ["Ta", 0.4169, 0.8773, 0.8192], ["Ta", 0.6205, 0.0766, 0.7204], ["O", 0.636, 0.3488, 0.6051], ["O", 0.8223, 0.2129, 0.8126], ["O", 0.9718, 0.5625, 0.548], ["O", 0.039, 0.3011, 0.556], ["Mg", 0.4178, 0.4733, 0.9453], ["Ta", 0.6694, 0.3631, 0.5514], ["O", 0.4028, 0.8939, 0.8889], ["O", 0.5928, 0.8195, 0.9241], ["O", 0.9321, 0.0532, 0.8622], ["O", 0.7191, 0.4144, 0.753], ["Mg", 0.8827, 0.1249, 0.6696], ["O", 0.9827, 0.6584, 0.9351], ["O", 0.5712, 0.6128, 0.7195], ["O", 0.103, 0.8444, 0.743], ["O", 0.7888, 0.2578, 0.546], ["O", 0.9374, 0.924, 0.4659], ["O", 0.4629, 0.6474, 0.9576], ["O", 0.7469, 0.7351, 0.4899], ["O", 0.3617, 0.8559, 0.985], ["O", 0.2799, 0.7219, 0.9106], ["Mg", 0.6563, 0.0428, 0.6134], ["O", 0.7958, 0.5205, 0.6704], ["Ta", 0.1223, 0.297, 0.6158], ["Mg", 0.2455, 0.9005, 0.9271], ["O", 0.7183, 0.9973, 0.5228], ["Ta", 0.4406, 0.6052, 0.6838], ["Mg", 0.135, 0.1838, 0.7501], ["O", 0.5415, 0.2926, 0.5238], ["O", 0.4229, 0.7968, 0.7687], ["O", 0.6874, 0.6922, 0.7955], ["O", 0.7293, 0.5607, 0.9556], ["O", 0.9839, 0.2302, 0.6335], ["O", 0.1593, 0.0162, 0.8918], ["Mg", 0.8325, 0.6398, 0.5333], ["Ta", 0.1151, 0.9312, 0.6938], ["O", 0.8359, 0.8033, 0.5554], ["O", 0.5054, 0.4588, 0.6685], ["O", 0.5852, 0.6191, 0.8842], ["O", 0.0089, 0.432, 0.4767], ["Mg", 0.1907, 0.3939, 0.8706], ["O", 0.099, 0.4776, 0.7379], ["O", 0.2505, 0.4808, 0.9583], ["O", 0.1372, 0.4634, 0.5978], ["Mg", 0.9185, 0.1606, 0.9099], ["O", 0.0767, 0.8644, 0.9476], ["Ta", 0.942, 0.0771, 0.8039], ["Mg", 0.2183, 0.701, 0.8508], ["Mg", 0.4264, 0.9204, 0.6819], ["O", 0.6757, 0.9518, 0.7491], ["O", 0.5394, 0.1352, 0.8995], ["O", 0.2651, 0.0473, 0.963], ["Mg", 0.5748, 0.6173, 0.503], ["O", 0.6655, 0.4444, 0.8384], ["Mg", 0.775, 0.82, 0.7652], ["Mg", 0.3829, 0.3826, 0.515], ["O", 0.8664, 0.3693, 0.9813], ["O", 0.3597, 0.9563, 0.6267], ["O", 0.1989, 0.3364, 0.6642], ["O", 0.3851, 0.0392, 0.8123], ["O", 0.0983, 0.875, 0.6376], ["Mg", 0.7413, 0.7319, 0.9403], ["O", 0.124, 0.6281, 0.4505], ["O", 0.6126, 0.6223, 0.4417], ["O", 0.8257, 0.0546, 0.6169], ["Mg", 0.2226, 0.0276, 0.839], ["Ta", 0.4433, 0.2679, 0.8941], ["Mg", 0.7952, 0.5577, 0.7823], ["Mg", 0.7109, 0.4719, 0.9035], ["Mg", 0.034, 0.7922, 0.7957], ["Mg", 0.5829, 0.1172, 0.516], ["O", 0.8445, 0.8357, 0.9752], ["Mg", 0.2556, 0.8113, 0.6274], ["O", 0.1408, 0.6566, 0.9915], ["O", 0.9567, 0.9775, 0.6867], ["O", 0.0063, 0.0532, 0.5484], ["O", 0.1078, 0.087, 0.8016], ["O", 0.0319, 0.2064, 0.9528], ["O", 0.6277, 0.1408, 0.454], ["O", 0.7885, 0.2799, 0.8967], ["O", 0.2199, 0.1872, 0.5888], ["Mg", 0.5606, 0.9662, 0.8937], ["Ta", 0.2808, 0.556, 0.5845], ["O", 0.2785, 0.2447, 0.8899], ["Ta", 0.0674, 0.4466, 0.5309], ["O", 0.6352, 0.8754, 0.5948], ["O", 0.1837, 0.0815, 0.7019], ["Ta", 0.0747, 0.5162, 0.7909], ["O", 0.4882, 0.751, 0.6605], ["O", 0.9456, 0.635, 0.8127], ["Ta", 0.4516, 0.7335, 0.904], ["Mg", 0.8224, 0.275, 0.7514], ["O", 0.6205, 0.1567, 0.9842], ["Mg", 0.4755, 0.3577, 0.6223], ["O", 0.3202, 0.5805, 0.7243], ["O", 0.2916, 0.7971, 0.477], ["O", 0.2735, 0.8326, 0.6901], ["O", 0.4425, 0.0704, 0.7157], ["Ta", 0.8848, 0.6499, 0.6812], ["Mg", 0.9052, 0.9467, 0.5225], ["Mg", 0.66, 0.4685, 0.7006], ["O", 0.5284, 0.0906, 0.5745], ["O", 0.8665, 0.4981, 0.8757], ["O", 0.2979, 0.2644, 0.747], ["O", 0.0405, 0.6202, 0.6703], ["Mg", 0.1567, 0.1123, 0.5306], ["O", 0.2526, 0.8574, 0.8267], ["O", 0.5776, 0.8833, 0.8403], ["Mg", 0.9083, 0.165, 0.5771], ["O", 0.6961, 0.5259, 0.5353], ["Mg", 0.181, 0.1496, 0.9279], ["Mg", 0.255, 0.7481, 0.7455], ["O", 0.2277, 0.4975, 0.5279], ["O", 0.9605, 0.1728, 0.7519], ["O", 0.2659, 0.2644, 0.4925]]}, "definitions": "The barrier for holes is the channel's valence edge less the insulator's, and that for electrons is the insulator's conduction edge less the channel's. By our own rule, the glass's valence edge passes over one filled level for every 20 anions, which in oxides usually puts it 0.2 to 0.7 eV under the highest, and with nitrogen can put it further. Its conduction edge passes over up to as many empty levels that are spread over fewer than ten atoms.", "run_times": ["r²SCAN and HSE06 on the channel's crystal in our DFT code (8 atoms): 44 s on 16 vCPUs (Intel Xeon).", "melt, quench and vibrations of the glass with PET-MAD, 6 runs (115 atoms): 2,219 to 2,625 s each on 4 vCPUs (AMD EPYC).", "r²SCAN relaxation of the glass in our DFT code, 6 runs (115 atoms): 159 to 523 s each on 16 vCPUs (AMD EPYC).", "levels of the glass in our DFT code, once with HSE06 and twice with dielectric-dependent PBE0, 6 runs (115 atoms): 299 to 588 s each on 16 vCPUs (AMD EPYC).", "melt and quench of the insulator on the channel with PET-MAD, 10 runs (251 atoms): 782 to 1,534 s each on 16 vCPUs (AMD EPYC, Intel Xeon).", "r²SCAN relaxation of the stack in our DFT code, 10 runs (251 atoms): 276 to 658 s each on 16 vCPUs (AMD EPYC, Intel Xeon)."]}